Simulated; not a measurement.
{"formula": "Sr2YScS4", "space_group": "P2/m", "property": "orbital make-up of the electronic states", "method": {"name": "r²SCAN, with Löwdin's projections of the states", "program": "our DFT code", "known_error": "In our tests on 61 crystals, our DFT code and VASP agreed within 0.05 eV on a centre and 1 point on a share nine times in ten, but another choice of orbitals often changes a share by 10 to 60% of itself, and typically moves a centre by 0.1 eV, or by 0.3 for an early metal's d and 0.7 for a metal's p."}, "notes": ["Our DFT code projects the states on free atoms' orbitals, made orthogonal by Löwdin's method, and our own script averages over energy, so counts and shares are approximate.", "A shell's centre is the mean energy of the middle 80% of its filled states, over all its element's atoms, and its marks are the means around their 10% and 90% points. Its count includes its share of the bonds, so a formally empty shell has one too.", "Energies are from the Fermi level, and states are counted down to −17 eV. A shell may have gaps between its marks, so its centre is a mean and needn't be a level. Weight in a distant band can pull a mark far out, and the centre too.", "Densities of states are of both spins, and are converged to about 5%, except beside narrow peaks and in dips. Those at the Fermi level are averaged over about 0.1 eV, so beside a steep edge they take in its tail.", "The rest of the states lies in shells that aren't named, such as most elements' outer s, or in no orbital, as between the atoms. Most metals' empty p shells aren't projected on, so their neighbours' counts and shares take in part of that weight.", "The empty d shell of Sr is projected on for the shares, and not for the counts.", "The d shells of Sr, Y and Sc are wide enough to take in part of the neighbours' states, so their weight in the filled states and at the Fermi level can be too high."], "values": {"filled_shells": {"Y 4d": {"electrons_per_atom": 2.1, "centre_eV": null, "lower_mark_eV": null, "upper_mark_eV": -0.3}, "Sc 3d": {"electrons_per_atom": 1.8, "centre_eV": -3.22, "lower_mark_eV": null, "upper_mark_eV": -0.1}, "S 3p": {"electrons_per_atom": 5.0, "centre_eV": -4.91, "lower_mark_eV": -6.0, "upper_mark_eV": -4.1}}, "states_at_the_fermi_level_per_eV_per_atom": 0.4, "mean_states_per_eV_per_atom_in_ranges_from_the_fermi_level": {"−1.5 to 0 eV": 0.17, "−0.3 to 0 eV": 0.37, "0 to 0.3 eV": 0.42, "0 to 1.5 eV": 0.6}, "shares_at_the_fermi_level_percent": {"Sc 3d": 42, "Y 4d": 24, "Sr 4d": 21, "S 3p": 7, "the rest": 6}, "states_at_the_fermi_level_per_eV_per_atom_of_its_element": {"Sr 4d": 0.34, "Y 4d": 0.76, "Sc 3d": 1.35, "S 3p": 0.055}}, "structure": {"cell": {"a": 6.871, "b": 3.975, "c": 7.073, "beta": 108.91}, "sites": [["Sr", "1a", 0, 0, 0], ["Sr", "1e", 0.5, 0.5, 0], ["Y", "1f", 0, 0.5, 0.5], ["Sc", "1g", 0.5, 0, 0.5], ["S", "2m", 0.249, 0, 0.7253], ["S", "2n", 0.2665, 0.5, 0.2792]], "relaxed_in": "r²SCAN", "starting_structure": "a calculated one from the Alexandria database"}, "ground_state": {"method": "r²SCAN", "program": "our DFT code", "energy_above_hull_meV_per_atom": 67, "magnetic_order": "none"}, "notes_on_the_results": {"notes": ["Part of Y 4d lies far down, among the s bands, which pull its lower mark down to −12.3 eV, and can pull its centre too, which comes out at −4.55 eV, so neither is given as a value.", "Part of Sc 3d lies far down, among the s bands, which pull its lower mark down to −8.8 eV, so that isn't given as a value.", "Within 1.5 eV of the Fermi level the density of states, per eV and atom and averaged over about 0.1 eV, is highest (1.11) at the upper end of that range. Unaveraged, it is under 0.002, as in a gap or a very light band, from about −3.41 to −1.26 eV."]}, "run_times": {"this_property": ["Our DFT code, r²SCAN single point with density of states, 2 runs (8 atoms, 324 k-points, 1,700-point k-mesh for the density of states): 25 to 31 s each on 16 vCPUs (AMD EPYC).", "Of these, the runs added for the analysis of the shells (methods run: r²SCAN) used 6.7 vCPU-minutes.", "Of these, the runs added for the analysis of the Fermi level (methods run: r²SCAN) used 8.3 vCPU-minutes.", "A calculation may also rest on runs that weren't added for it."]}}